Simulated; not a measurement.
{"formula": "CaZnSi3O8", "space_group": "P-1", "property": "infrared spectrum", "method": {"name": "r²SCAN, from the harmonic vibrations at Γ and the Born charges", "program": "dft", "known_error": "In our tests of r²SCAN on 200 measured infrared and Raman lines of 41 crystals, half of the frequencies were within 1.6% and nine in ten within 7%, soft ones worst, but no intensity was compared with a measurement."}, "notes": ["By symmetry, the optical modes are 39Ag, seen in Raman spectra alone; and 36Au, seen in infrared spectra alone.", "Only a few kinds of bond are examined in naming a mode's motion, so it may also stretch others.", "The lines are at their harmonic, transverse frequencies. Stability away from Γ wasn't calculated. Intensities are areas, averaged over directions and for a mole of the formula as it's written. A relative one has the largest as 100, and is null where symmetry forbids the line. Only the main shares of the kinetic energy are given.", "The remaining notes are on the crystal's structure and ground state.", "The gap in r²SCAN is typically 20 to 30% too narrow, by our tests."], "caution": "Some of these results are doubtful; see the notes after them.", "values": {"infrared_active_lines": 36, "strongest_line_cm-1": 923, "its_intensity_km_per_mol": 1225, "total_intensity_km_per_mol": 9121, "highest_polar_longitudinal_frequency_cm-1": 1216, "lines": [{"frequency_cm-1": 67, "symmetry": "Ag", "relative_intensity": null, "raman_active": true, "kinetic_energy": "O 58%, Zn 27%"}, {"frequency_cm-1": 87, "symmetry": "Ag", "relative_intensity": null, "raman_active": true, "kinetic_energy": "O 64%, Si 16%"}, {"frequency_cm-1": 89, "symmetry": "Au", "relative_intensity": 0, "raman_active": false, "kinetic_energy": "O 86%"}, {"frequency_cm-1": 101, "symmetry": "Ag", "relative_intensity": null, "raman_active": true, "kinetic_energy": "Zn 50%, O 39%"}, {"frequency_cm-1": 115, "symmetry": "Ag", "relative_intensity": null, "raman_active": true, "kinetic_energy": "O 59%, Zn 15%"}, {"frequency_cm-1": 124, "symmetry": "Ag", "relative_intensity": null, "raman_active": true, "kinetic_energy": "Ca 38%, O 29%, Zn 23%"}, {"frequency_cm-1": 127, "symmetry": "Au", "relative_intensity": 0, "raman_active": false, "kinetic_energy": "Zn 45%, Ca 41%"}, {"frequency_cm-1": 139, "symmetry": "Au", "relative_intensity": 3, "raman_active": false, "kinetic_energy": "O 61%, Zn 21%"}, {"frequency_cm-1": 142, "symmetry": "Ag", "relative_intensity": null, "raman_active": true, "kinetic_energy": "O 54%, Zn 30%"}, {"frequency_cm-1": 153, "symmetry": "Ag", "relative_intensity": null, "raman_active": true, "kinetic_energy": "O 49%, Zn 25%, Si 20%"}, {"frequency_cm-1": 161, "symmetry": "Ag", "relative_intensity": null, "raman_active": true, "kinetic_energy": "Ca 42%, O 34%"}, {"frequency_cm-1": 166, "symmetry": "Au", "relative_intensity": 6, "raman_active": false, "kinetic_energy": "O 56%, Zn 19%, Ca 18%"}, {"frequency_cm-1": 179, "symmetry": "Ag", "relative_intensity": null, "raman_active": true, "kinetic_energy": "O 64%, Si 20%"}, {"frequency_cm-1": 180, "symmetry": "Au", "relative_intensity": 5, "raman_active": false, "kinetic_energy": "O 40%, Zn 27%, Ca 19%"}, {"frequency_cm-1": 192, "symmetry": "Au", "relative_intensity": 8, "raman_active": false, "kinetic_energy": "O 54%, Zn 30%"}, {"frequency_cm-1": 202, "symmetry": "Ag", "relative_intensity": null, "raman_active": true, "kinetic_energy": "O 41%, Ca 29%, Si 21%"}, {"frequency_cm-1": 208, "symmetry": "Au", "relative_intensity": 10, "raman_active": false, "kinetic_energy": "O 56%, Zn 21%"}, {"frequency_cm-1": 215, "symmetry": "Au", "relative_intensity": 10, "raman_active": false, "kinetic_energy": "Ca 59%, O 29%"}, {"frequency_cm-1": 217, "symmetry": "Ag", "relative_intensity": null, "raman_active": true, "kinetic_energy": "O 72%, Si 18%"}, {"frequency_cm-1": 226, "symmetry": "Ag", "relative_intensity": null, "raman_active": true, "kinetic_energy": "Ca 42%, O 38%"}, {"frequency_cm-1": 240, "symmetry": "Au", "relative_intensity": 8, "raman_active": false, "kinetic_energy": "O 51%, Ca 37%"}, {"frequency_cm-1": 251, "symmetry": "Ag", "relative_intensity": null, "raman_active": true, "kinetic_energy": "Ca 52%, O 30%"}, {"frequency_cm-1": 256, "symmetry": "Ag", "relative_intensity": null, "raman_active": true, "kinetic_energy": "O 74%"}, {"frequency_cm-1": 260, "symmetry": "Au", "relative_intensity": 7, "raman_active": false, "kinetic_energy": "O 51%, Ca 29%"}, {"frequency_cm-1": 286, "symmetry": "Au", "relative_intensity": 0, "raman_active": false, "kinetic_energy": "O 76%"}, {"frequency_cm-1": 289, "symmetry": "Ag", "relative_intensity": null, "raman_active": true, "kinetic_energy": "O 74%, Si 21%"}, {"frequency_cm-1": 307, "symmetry": "Au", "relative_intensity": 2, "raman_active": false, "kinetic_energy": "O 66%, Si 19%"}, {"frequency_cm-1": 307, "symmetry": "Ag", "relative_intensity": null, "raman_active": true, "kinetic_energy": "O 60%, Ca 19%, Si 18%"}, {"frequency_cm-1": 310, "symmetry": "Au", "relative_intensity": 4, "raman_active": false, "kinetic_energy": "O 84%"}, {"frequency_cm-1": 320, "symmetry": "Au", "relative_intensity": 1, "raman_active": false, "kinetic_energy": "O 94%"}, {"frequency_cm-1": 327, "symmetry": "Ag", "relative_intensity": null, "raman_active": true, "kinetic_energy": "O 70%, Si 17%"}, {"frequency_cm-1": 354, "symmetry": "Ag", "relative_intensity": null, "raman_active": true, "kinetic_energy": "O 79%"}, {"frequency_cm-1": 362, "symmetry": "Au", "relative_intensity": 2, "raman_active": false, "kinetic_energy": "O 89%"}, {"frequency_cm-1": 366, "symmetry": "Au", "relative_intensity": 4, "raman_active": false, "kinetic_energy": "O 57%, Si 32%"}, {"frequency_cm-1": 390, "symmetry": "Ag", "relative_intensity": null, "raman_active": true, "kinetic_energy": "O 82%, Si 16%"}, {"frequency_cm-1": 396, "symmetry": "Au", "relative_intensity": 19, "raman_active": false, "kinetic_energy": "O 80%, Si 19%"}, {"frequency_cm-1": 405, "symmetry": "Ag", "relative_intensity": null, "raman_active": true, "kinetic_energy": "O 75%, Si 19%"}, {"frequency_cm-1": 410, "symmetry": "Au", "relative_intensity": 4, "raman_active": false, "kinetic_energy": "O 75%, Si 24%"}, {"frequency_cm-1": 433, "symmetry": "Au", "relative_intensity": 27, "raman_active": false, "kinetic_energy": "O 76%, Si 21%"}, {"frequency_cm-1": 438, "symmetry": "Ag", "relative_intensity": null, "raman_active": true, "kinetic_energy": "O 76%, Si 21%"}, {"frequency_cm-1": 448, "symmetry": "Ag", "relative_intensity": null, "raman_active": true, "kinetic_energy": "O 86%"}, {"frequency_cm-1": 452, "symmetry": "Ag", "relative_intensity": null, "raman_active": true, "kinetic_energy": "O 74%, Si 21%"}, {"frequency_cm-1": 458, "symmetry": "Au", "relative_intensity": 9, "raman_active": false, "kinetic_energy": "O 66%, Si 30%"}, {"frequency_cm-1": 475, "symmetry": "Au", "relative_intensity": 54, "raman_active": false, "kinetic_energy": "O 69%, Si 25%"}, {"frequency_cm-1": 476, "symmetry": "Ag", "relative_intensity": null, "raman_active": true, "kinetic_energy": "O 60%, Si 39%"}, {"frequency_cm-1": 484, "symmetry": "Au", "relative_intensity": 6, "raman_active": false, "kinetic_energy": "O 80%, Si 17%"}, {"frequency_cm-1": 490, "symmetry": "Ag", "relative_intensity": null, "raman_active": true, "kinetic_energy": "O 79%, Si 19%"}, {"frequency_cm-1": 504, "symmetry": "Au", "relative_intensity": 18, "raman_active": false, "kinetic_energy": "O 81%, Si 17%"}, {"frequency_cm-1": 513, "symmetry": "Ag", "relative_intensity": null, "raman_active": true, "kinetic_energy": "O 79%, Si 19%"}, {"frequency_cm-1": 535, "symmetry": "Ag", "relative_intensity": null, "raman_active": true, "kinetic_energy": "O 67%, Si 25%"}, {"frequency_cm-1": 538, "symmetry": "Au", "relative_intensity": 10, "raman_active": false, "kinetic_energy": "O 69%, Si 26%"}, {"frequency_cm-1": 562, "symmetry": "Ag", "relative_intensity": null, "raman_active": true, "kinetic_energy": "O 62%, Si 36%"}, {"frequency_cm-1": 622, "symmetry": "Au", "relative_intensity": 13, "raman_active": false, "kinetic_energy": "Si 60%, O 38%"}, {"frequency_cm-1": 648, "symmetry": "Au", "relative_intensity": 23, "raman_active": false, "kinetic_energy": "O 57%, Si 42%"}, {"frequency_cm-1": 704, "symmetry": "Ag", "relative_intensity": null, "raman_active": true, "kinetic_energy": "Si 65%, O 34%"}, {"frequency_cm-1": 718, "symmetry": "Au", "relative_intensity": 5, "raman_active": false, "kinetic_energy": "Si 70%, O 30%"}, {"frequency_cm-1": 742, "symmetry": "Ag", "relative_intensity": null, "raman_active": true, "kinetic_energy": "Si 60%, O 40%"}, {"frequency_cm-1": 769, "symmetry": "Au", "relative_intensity": 12, "raman_active": false, "kinetic_energy": "Si 73%, O 27%", "motion": "stretches Si–O"}, {"frequency_cm-1": 796, "symmetry": "Ag", "relative_intensity": null, "raman_active": true, "kinetic_energy": "Si 77%, O 23%", "motion": "stretches Si–O"}, {"frequency_cm-1": 923, "symmetry": "Au", "relative_intensity": 100, "raman_active": false, "kinetic_energy": "O 68%, Si 32%", "motion": "stretches Si–O"}, {"frequency_cm-1": 924, "symmetry": "Ag", "relative_intensity": null, "raman_active": true, "kinetic_energy": "O 69%, Si 31%", "motion": "stretches Si–O"}, {"frequency_cm-1": 957, "symmetry": "Au", "relative_intensity": 67, "raman_active": false, "kinetic_energy": "O 64%, Si 36%", "motion": "stretches Si–O"}, {"frequency_cm-1": 960, "symmetry": "Ag", "relative_intensity": null, "raman_active": true, "kinetic_energy": "O 61%, Si 39%", "motion": "stretches Si–O"}, {"frequency_cm-1": 975, "symmetry": "Ag", "relative_intensity": null, "raman_active": true, "kinetic_energy": "O 78%, Si 22%", "motion": "stretches Si–O"}, {"frequency_cm-1": 979, "symmetry": "Au", "relative_intensity": 43, "raman_active": false, "kinetic_energy": "O 75%, Si 25%", "motion": "stretches Si–O"}, {"frequency_cm-1": 1011, "symmetry": "Ag", "relative_intensity": null, "raman_active": true, "kinetic_energy": "O 58%, Si 42%", "motion": "stretches Si–O"}, {"frequency_cm-1": 1019, "symmetry": "Au", "relative_intensity": 32, "raman_active": false, "kinetic_energy": "O 61%, Si 39%", "motion": "stretches Si–O"}, {"frequency_cm-1": 1048, "symmetry": "Au", "relative_intensity": 34, "raman_active": false, "kinetic_energy": "O 60%, Si 40%", "motion": "stretches Si–O"}, {"frequency_cm-1": 1050, "symmetry": "Ag", "relative_intensity": null, "raman_active": true, "kinetic_energy": "O 68%, Si 32%", "motion": "stretches Si–O"}, {"frequency_cm-1": 1057, "symmetry": "Ag", "relative_intensity": null, "raman_active": true, "kinetic_energy": "O 76%, Si 24%", "motion": "stretches Si–O"}, {"frequency_cm-1": 1097, "symmetry": "Au", "relative_intensity": 94, "raman_active": false, "kinetic_energy": "O 78%, Si 21%", "motion": "stretches Si–O"}, {"frequency_cm-1": 1117, "symmetry": "Ag", "relative_intensity": null, "raman_active": true, "kinetic_energy": "O 81%, Si 19%", "motion": "stretches Si–O"}, {"frequency_cm-1": 1122, "symmetry": "Au", "relative_intensity": 66, "raman_active": false, "kinetic_energy": "O 81%, Si 19%", "motion": "stretches Si–O"}, {"frequency_cm-1": 1158, "symmetry": "Ag", "relative_intensity": null, "raman_active": true, "kinetic_energy": "O 84%, Si 16%", "motion": "stretches Si–O"}, {"frequency_cm-1": 1166, "symmetry": "Au", "relative_intensity": 37, "raman_active": false, "kinetic_energy": "O 82%, Si 18%", "motion": "stretches Si–O"}]}, "structure": {"cell": {"a": 7.214, "b": 8.117, "c": 7.963, "alpha": 53.88, "beta": 73.66, "gamma": 63.74}, "sites": [["Ca", "2i", 0.1484, 0.2241, 0.0454], ["Zn", "2i", 0.2057, 0.6754, 0.6367], ["Si", "2i", 0.2483, 0.3336, 0.3399], ["Si", "2i", 0.3084, 0.9181, 0.7771], ["Si", "2i", 0.3687, 0.7246, 0.2213], ["O", "2i", 0.0492, 0.4038, 0.2271], ["O", "2i", 0.175, 0.791, 0.8045], ["O", "2i", 0.2315, 0.1714, 0.589], ["O", "2i", 0.2656, 0.8446, 0.3468], ["O", "2i", 0.2738, 0.5418, 0.2985], ["O", "2i", 0.2826, 0.9293, 0.9825], ["O", "2i", 0.3845, 0.3696, 0.7913], ["O", "2i", 0.4448, 0.2026, 0.2489]], "relaxed_in": "r²SCAN", "starting_structure": "a measured one from the Crystallography Open Database"}, "ground_state": {"method": "r²SCAN", "program": "dft", "energy_above_hull_meV_per_atom": 4, "magnetic_order": "none"}, "notes_on_the_results": {"notes": ["The second strongest line, at 1097 cm⁻¹, is 94% as strong as the strongest, so a small error could make them change places.", "The Born charges, as means over directions and each element's atoms, are 2.44 for Ca, 2.00 for Zn, 3.23 for Si and −1.77 for O. A line's dipole needn't follow from the mean Born charges, since their principal values run from −3.13 to −1.10 for O.", "The remaining notes are on the crystal's structure and ground state.", "The crystal's relaxation began in space group P-1 with 52 atoms in the primitive cell, and ended within 0.03 Å of a smaller cell in that group."]}, "run_times": {"this_property": ["r²SCAN DFPT Γ-point phonons, permittivity and Born charges with their ground state (26 atoms, 36 k-points, further k-points of its own for the field's response): 66 s on 16 vCPUs (AMD EPYC)."]}}